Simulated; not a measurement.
{"formula": "CdZn3Se4", "space_group": "P-43m", "property": "lattice thermal conductivity", "of": {"temperature_K": 600}, "method": {"name": "the phonons' Boltzmann equation with three-phonon, four-phonon and isotope scattering, and wave-like tunnelling between branches, on forces from r²SCAN", "program": "The DFT code, phono3py 4.13 and FourPhonon 1.3, with our own scripts for the force constants", "known_error": "In our tests near 300 K, some in PBEsol, crystals that were too anharmonic for this method or had imaginary modes came out at 0.3 to 4 times the measured value."}, "notes": ["Cd and Zn are ordered here on sites with like surroundings, over which a real sample may mix them at random. The conductivity is the ordered model's. Scattering by disorder is left out, so the disordered alloy's may be several times lower, above all where it mixes unlike masses.", "Wavevectors q are in the reciprocal axes of the conventional cell.", "The remaining notes are on the crystal's structure and ground state.", "The gap in r²SCAN is typically 20 to 30% too narrow, by our tests."], "caution": "Some of these results are doubtful; see the notes after them.", "structure": {"cell": {"a": 5.783}, "sites": [["Cd", "1a", 0, 0, 0], ["Zn", "3c", 0, 0.5, 0.5], ["Se", "4e", 0.2615, 0.2615, 0.2615]], "relaxed_in": "r²SCAN", "starting_structure": "a calculated one from the Materials Project"}, "values": {"conductivity_W_per_m_K": null}, "ground_state": {"method": "r²SCAN", "program": "dft", "energy_above_hull_meV_per_atom": 14, "magnetic_order": "none"}, "notes_on_the_results": {"notes": ["The conductivity isn't settled, since in displacements as large as thermal motion's at 600 K the cubic forces are 30.3% of the harmonic ones, and we trust force constants of the lattice at rest only up to 30%. Its phonons' widths are on average 3.4% of their frequencies. The fitted force constants give no imaginary phonon.", "The solution itself came to 3.64 W/(m K), as a mean over directions. That and the figures below may be far off, and count as no values. In our tests, crystals that were too anharmonic mostly came out at 0.4 to 0.9 times their measured conductivities, but CuI at 4 times. The force constants were fitted to the forces in 78 randomly displaced supercells, with Born charges found by perturbation theory with r²SCAN.", "The heat capacity is 1.69 MJ/(m³ K). In displacements as large as classical thermal motion's, the cubic forces are 30% of the harmonic ones. The strongest bonds set that figure, which says little of a loosely held atom. Over all the modes, most of which carry little heat, the phonons' widths are on average 3.4% of their frequencies, and would be 2.0% without four-phonon scattering. Four-phonon collisions make 26% of the scattering of those that carry the heat.", "Half of the heat is carried by phonons below 35 cm⁻¹, and nine tenths below 100, in a spectrum that reaches 237. Half is carried by free paths of over 48 nm, in modes that hold 0.95% of the heat capacity. Half is carried by phonons that are faster than 2.2 km/s, and half by those that live longer than 24 ps. These medians follow whichever modes still carry the heat, so more scattering can raise them.", "By frequency, in steps of 20 cm⁻¹ from zero, the shares of the heat are 17, 38, 19, 10, 6, 5 and 2%, with 4% above 140. By branch, counted from the lowest at each wavevector, the first 6 carry 29, 21, 22, 1, 2 and 3%, and the other 18 together 21%.", "These are the 8 modes with the largest shares of the heat on this mesh of 1,331 wavevectors, each with its number of equivalent wavevectors, its frequency, speed and lifetime, and their joint share: branch 3 at q = (1/11, 1/11, 0), ×12, 31 cm⁻¹, 4.1 km/s, 48 ps, 7.1%; branch 3 at q = (1/11, 0, 0), ×6, 20 cm⁻¹, 3.9 km/s, 86 ps, 6.6%; branch 2 at q = (1/11, 0, 0), ×6, 13 cm⁻¹, 2.4 km/s, 150 ps, 4.4%; branch 1 at q = (1/11, 0, 0), ×6, 13 cm⁻¹, 2.4 km/s, 150 ps, 4.4%; branch 1 at q = (2/11, 1/11, 0), ×24, 22 cm⁻¹, 2.3 km/s, 48 ps, 3.4%; branch 1 at q = (1/11, 1/11, 0), ×12, 12 cm⁻¹, 1.6 km/s, 140 ps, 3.3%; branch 3 at q = (2/11, 1/11, 0), ×24, 47 cm⁻¹, 3.6 km/s, 13 ps, 2.3%; branch 1 at q = (2/11, 1/11, 1/11), ×24, 25 cm⁻¹, 2.0 km/s, 40 ps, 2.2%. The modes nearest Γ also stand for the longer waves that the mesh misses, so their shares, and those of the lowest frequencies, depend on the mesh. The four-phonon rates are sampled at random, so the lifetime and share of a mode that is scattered mostly that way can be far off.", "It would be 38% higher without four-phonon scattering, 1% higher with one isotope of each element, and 1% lower by relaxation times, which treat every collision as resisting the flow. Tunnelling between modes gives 5% of it, or 0.18 W/(m K), which is left out of the shares of the heat above. Tunnelling isn't calculated again for any figure in grains, with one isotope or without four-phonon scattering. Our own correction for the longest sound waves, which phono3py's mesh samples poorly, gives 12% of the conductivity. In grains of 100 nm, whose walls scatter every phonon, it is 2.29 W/(m K), or 63% as much.", "A separate calculation of its harmonic spectrum, by frozen waves, found no imaginary mode at its own wavevectors.", "The remaining notes are on the crystal's structure and ground state.", "Learned potentials relaxed some other structures of this formula and put them higher, and DFT didn't calculate them, so one may still be lower."]}, "run_times": {"this_property": ["Drawing of randomly displaced supercells: 1 s on 4 vCPUs (AMD EPYC).", "r²SCAN single point, 36 runs: from 10 s (32 atoms, 12 k-points) to 18 s (40 atoms, 2×2×2 k-mesh) on 16 vCPUs (AMD EPYC), summing to 8.2 min.", "r²SCAN single point, 46 runs: from 15 s (24 atoms, 12 k-points) to 34 s (40 atoms, 6 k-points) on 4 vCPUs (AMD EPYC), summing to 18 min.", "r²SCAN DFPT permittivity and Born charges with their ground state (8 atoms, 5×5×5 k-mesh, 7×7×7 k-mesh for the density and further k-points of its own for the field's response): 71 s on 4 vCPUs (AMD EPYC).", "phono3py and FourPhonon, phonon Boltzmann transport with three-phonon scattering and randomly sampled four-phonon processes, after a fit of force constants to given forces (8 atoms, 1,331 three-phonon q-points): 62 s on 16 vCPUs (Intel Xeon).", "Together these used 3.7 vCPU-hours."]}}